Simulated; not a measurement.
{"formula": "TmBiCl6", "space_group": "C2", "property": "band gap", "method": {"name": "HSE06, without phonons or spin–orbit coupling, but for the values that name the coupling", "program": "Our DFT code (and our DFT code for the ground state's spin–orbit coupling)", "known_error": "In our tests on 56 compounds of Tl, Pb or Bi, HSE06 without spin–orbit coupling missed the measured gap by 0.5 eV on average, and was usually too wide."}, "notes": ["HSE06's band edges were sought on its k-mesh, at points where the ground state's bands lie at or near their edges, and where its own levels pointed to a narrower gap. So a place that symmetry doesn't fix is usually taken from those bands, and is only rough.", "Real 4f levels can lie within the gap, and absorb light below it.", "In our tests on 16 gaps under 4 eV, HSE06 with the coupling was 0.2 eV narrower than measured on average, and it can be 1 eV narrower in an ionic crystal.", "Coordinates of k are in the reciprocal axes of the conventional cell.", "The remaining notes are on the crystal's structure and ground state.", "Tm is calculated as trivalent, with its 4f electrons held in the core, so their moment and levels are left out. Its PAW file is pslibrary's, regenerated with an added f projector that was set by agreement with VASP.", "Tm's empty 4f level may really lie below the conduction band, and narrow the gap."], "values": {"band_gap_eV": 5.03, "gap_type": "indirect", "valence_top_at": "near k = (0.23, 0.07, 0.25)", "conduction_bottom_at": "near k = (0.04, 0, 0.2)", "least_direct_gap_eV": 5.07, "least_direct_gap_at": "near k = (0.19, 0.01, 0.24)", "band_gap_with_spin_orbit_eV": 3.89, "least_direct_gap_with_spin_orbit_eV": 3.96}, "structure": {"cell": {"a": 6.837, "b": 11.828, "c": 6.314, "beta": 110.99}, "sites": [["Tm", "2a", 0, 0, 0], ["Bi", "2a", 0, 0.6678, 0], ["Cl", "4c", 0.2272, 0.8406, 0.2547], ["Cl", "4c", 0.2339, 0.0055, 0.7541], ["Cl", "4c", 0.2479, 0.1545, 0.2492]], "relaxed_in": "r²SCAN+rVV10", "starting_structure": "a calculated one from the Open Quantum Materials Database"}, "ground_state": {"method": "r²SCAN+rVV10", "program": "Our DFT code, and our DFT code for spin–orbit coupling", "energy_above_hull_meV_per_atom": 12, "band_gap_eV": 4.45, "band_gap_with_spin_orbit_eV": 3.3, "magnetic_order_without_4f_moments": "none"}, "notes_on_the_results": {"notes": ["At their nearest, the two edges' k-points lie 0.22 Å⁻¹ apart.", "The gap with spin–orbit coupling is HSE06's, less the 1.14 eV that the coupling takes from the gap in r²SCAN+rVV10 on this structure. That is only an estimate. The least direct gap with it is estimated in the same way. HSE06 itself wasn't run with the coupling, which the build that ran it can't add with 4f electrons in the core.", "The remaining notes are on the crystal's structure and ground state.", "The earlier builds can't add it with PAW files that hold 4f electrons in the core. The two runs' gaps are 3.30 eV with the coupling and 4.44 eV without it, and the gap that is given adds that change to the ground state's own."]}, "run_times": {"this_property": ["Our DFT code, HSE06 single point with band energies (8 atoms, 3×3×3 k-mesh, bands at 8 k-points): 98 s on 16 vCPUs (Intel Xeon)."]}}